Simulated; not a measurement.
{"subject": "Diffusion of Zn in place of Ti, with one Ti vacancy, along the (131) twin boundary of TiSi2 (C54)", "series": ["Vacancies, alone or with a guest, diffusing along the (131) twin boundary of TiSi2 (C54), in which the moving element changes", "Diffusion of Zn in place of Ti, with one Ti vacancy, along grain boundaries of TiSi2 (C54), in which the boundary changes"], "method": "Plane-wave PAW r²SCAN, at a cutoff of 360 eV, with no spin–orbit coupling, zero-point energy, tunnelling or entropy. The periodic cell has 144 sites and one defect, 8.3 Å from its images. Its size is fixed, as are the atoms at its second boundary, 13.7 Å away. The perfect crystal's cell has 96 sites, and meshes that are about as dense. The perfect crystal's lowest form was also relaxed in r²SCAN in a cell of 384 sites. That changes its lowest energy by -0.11 eV in r²SCAN, and the segregation energies count from there. PBEsol and RPBE take r²SCAN's change. The perfect crystal's barriers are still the smaller cell's. A learned potential proposed the defect's forms and the hops between them, some of several atoms at once, within about 4.5 Å of the boundary. An optimiser of ours then relaxed on r²SCAN's forces the forms that might be lowest, and the forms and saddles of the lowest routes, aiming at 0.03 eV/Å, on 5 k-points and with a Gaussian smearing of 0.25 eV. Those runs had no spin. It passed by those of the host's hops that the potential, corrected by the case's DFT results, put about 0.3 eV or more under their route's top. For some lesser hop it found only a path that stays under the route's top, and no saddle. Hops in which atoms pass from site to site in a ring round the cell, or that take an antisite about half its width from the rest of the defect, were left out. Each relaxed hop was traced from end to end, in steps that move no atom by more than about 1 Å, so a short one may have no points but its ends and its top. No frequencies were calculated. Each energy is a single point on 27 k-points, with a search for lower electronic states, extrapolated from a smearing of 0.15 eV. There the program solves a few k-points and interpolates to the rest, and the search's trials take a coarser mesh. The other methods are such single points on r²SCAN's deciding structures, on 27 k-points, scaled to their own volume of TiSi2: PBEsol (330 eV, lengths × 0.996) and RPBE (330 eV, lengths × 1.0114). Lengths, charges and moments are r²SCAN's. A route is a chain of hops that carries Zn on without end, at least partly along the named direction, and its migration barrier is its highest point over that defect's lowest form. A guest and its vacancy or extra atom travel together, within about half the cell's width, so routes on which they part are left out. Of the host's atoms only Ti was sent from site to site, so forms and routes with antisites weren't sought, though any that turned up count. They could raise or lower the barrier. Each migration barrier counts from the lowest state in its own cell, so where the boundary binds the mover it can have a higher one than the crystal and still carry more.", "known_errors": "In random cases without a gap, a second search, twice as hard and on another potential, changed the easiest direction's value by 0.03 eV on average (2% of the mean value), and by over 0.1 eV in 4 of 32, and the other direction's by 0.02 eV on average (1% of the mean value), and by over 0.1 eV in 3 of 32. In tests, mostly of metals' grain boundaries, a new search in a cell of about twice the area changed the easiest direction's value by 0.15 eV on average (8% of the mean value), and by over 0.1 eV in 7 of 12, and the other direction's by 0.13 eV on average (6% of the mean value), and by over 0.1 eV in 3 of 11. One ordered boundary or interface at 0 K isn't a real one, which is more disordered and has many routes. ", "lab_check": "Too few measurements could be compared to pass or fail our migration barriers in conducting compounds. The mean error of r²SCAN was 1.56 eV for 3 loosely measured activation energies of guests in films of TiN (205% of their size, with all of ours too high). Such measurements disagree widely, and a film may have open gaps between its grains.", "clean_boundary": {"method": "r²SCAN", "crystal": "C54", "disorientation_deg": 66.71, "energy_J_m2": 0.543, "excess_volume_A": -0.03, "work_of_separation_J_m2": 3.09, "roomiest_hole_radius_A": 1.89, "roomiest_hole_radius_in_the_bulk_A": 1.74, "repeat_in_coincidence_cells": 1, "found_by": "A search of 1,175 trials on interatomic potentials, ranked by the learned PET-MAD, varied the grains' slide, the boundary's number of atoms and its repeat, at the crystal's composition. r²SCAN relaxed the lowest candidates, and this is the lowest of those that ended soundly, or the simplest that ties with it."}, "doubts": ["At the boundary a lone Ti vacancy's lowest route passes through antisites in r²SCAN. Those weren't sought systematically beside the guest, so the guest's barrier may be too high, and its values don't compare with that vacancy's.", "Some of these results are doubtful; see the notes after them."], "in_the_perfect_crystal": [{"defect": "Zn in place of Ti, with one Ti vacancy", "searched": {"PET-MAD": {"starts": 30, "forms": 15, "paths": 126}, "r²SCAN": {"forms": 9, "paths": 4, "further_tops_looked_at": 2}}, "forms": [{"form": "A", "Zn": {"neighbours_A": {"Si": [2.58, 2.6, 2.62, 2.63, 2.82, 2.85, 2.87, 2.88, 2.89, 2.92], "Ti": [3.14, 3.16, 3.2]}, "next_atom_beyond_those_A": 4.13, "Voronoi_volume_A3": 15.5, "from_the_nearest_Ti_site_A": 0.06, "Bader_charge_e": 0.25}, "emptiest_Ti_site_before_it_was_emptied": {"neighbours_A": {"Si": [2.55, 2.55, 2.55, 2.55, 2.74, 2.74, 2.74, 2.74, 2.78, 2.78], "Ti": [3.19, 3.19, 3.19, 3.19]}, "next_atom_beyond_those_A": 4.18, "Voronoi_volume_A3": 14.0}, "nearest_atom_to_that_site_now_A": 2.41, "Zn_to_that_A": 3.24, "over_the_lowest_form_eV": {"r²SCAN": 0.0}}, {"form": "B", "Zn": {"neighbours_A": {"Si": [2.57, 2.58, 2.6, 2.63, 2.83, 2.85, 2.88, 2.9, 2.92, 2.99], "Ti": [3.18, 3.18, 3.18, 3.24]}, "next_atom_beyond_those_A": 4.16, "Voronoi_volume_A3": 15.4, "from_the_nearest_Ti_site_A": 0.02, "Bader_charge_e": 0.27}, "emptiest_Ti_site_before_it_was_emptied": {"neighbours_A": {"Si": [2.55, 2.55, 2.55, 2.55, 2.74, 2.74, 2.74, 2.74, 2.78, 2.78], "Ti": [3.19, 3.19, 3.19, 3.19]}, "next_atom_beyond_those_A": 4.18, "Voronoi_volume_A3": 14.0}, "nearest_atom_to_that_site_now_A": 2.28, "Zn_to_that_A": 4.63, "over_the_lowest_form_eV": {"r²SCAN": 0.08}}, {"form": "C", "Zn": {"neighbours_A": {"Si": [2.58, 2.65, 2.66, 2.73, 2.78, 2.82, 2.83, 2.87, 2.96, 2.98], "Ti": [3.12, 3.13, 3.19, 3.31]}, "next_atom_beyond_those_A": 4.06, "Voronoi_volume_A3": 15.6, "from_the_nearest_Ti_site_A": 0.12, "Bader_charge_e": 0.26}, "emptiest_Ti_site_before_it_was_emptied": {"neighbours_A": {"Si": [2.55, 2.55, 2.55, 2.55, 2.74, 2.74, 2.74, 2.74, 2.78, 2.78], "Ti": [3.19, 3.19, 3.19, 3.19]}, "next_atom_beyond_those_A": 4.18, "Voronoi_volume_A3": 14.0}, "nearest_atom_to_that_site_now_A": 2.2, "Zn_to_that_A": 4.78, "over_the_lowest_form_eV": {"r²SCAN": 0.14}}, {"form": "D", "Zn": {"neighbours_A": {"Si": [2.24, 2.28, 2.46, 2.47], "Ti": [2.72, 2.73]}, "next_atom_beyond_those_A": 3.06, "Voronoi_volume_A3": 16.3, "from_the_nearest_Ti_site_A": 2.16}, "emptiest_Ti_site_before_it_was_emptied": {"neighbours_A": {"Si": [2.55, 2.55, 2.55, 2.55, 2.74, 2.74, 2.74, 2.74, 2.78, 2.78], "Ti": [3.19, 3.19, 3.19, 3.19]}, "next_atom_beyond_those_A": 4.18, "Voronoi_volume_A3": 14.0}, "nearest_atom_to_that_site_now_A": 2.42, "Zn_to_that_A": 3.02, "host_atoms_well_off_their_sites": 1, "over_the_lowest_form_eV": {"r²SCAN": 2.51}}], "main_hops": [{"hop": 1, "between_forms": ["D", "C"], "atoms_that_move_A": [["Zn", 2.92], ["Si", 1.57]], "Zn_at_the_top": {"neighbours_A": {"Si": [2.29, 2.41, 2.62, 2.67, 2.82], "Ti": [2.49]}, "next_atom_beyond_those_A": 2.96, "Voronoi_volume_A3": 17.0, "Bader_charge_e": 0.04}, "top_over_its_two_ends_eV": {"r²SCAN": [0.08, 2.45]}, "top_over_the_lowest_form_eV": {"r²SCAN": 2.59}}, {"hop": 2, "between_forms": ["B", "C"], "atoms_that_move_A": [["Ti", 3.27]], "Ti_at_the_top": {"neighbours_A": {"Si": [2.41, 2.45, 2.46, 2.49]}, "next_atom_beyond_those_A": 2.89, "Voronoi_volume_A3": 17.9, "Bader_charge_e": 1.23}, "top_over_its_two_ends_eV": {"r²SCAN": [3.76, 3.7]}, "top_over_the_lowest_form_eV": {"r²SCAN": 3.84}}], "lowest_route_in_any_direction": {"hops_in_a_repeat": 10, "repeat_A": 4.88, "highest_hop": 2, "migration_barrier_eV": {"r²SCAN": 3.84, "PBEsol": 3.86, "RPBE": 3.57}}}], "at_the_boundary": [{"defect": "Zn in place of Ti, with one Ti vacancy", "searched": {"PET-MAD": {"starts": 128, "forms": 210, "paths": 1137}, "r²SCAN": {"forms": 44, "paths": 32, "further_tops_looked_at": 53}}, "forms": [{"form": "A", "Zn": {"height_A": 2.1, "neighbours_A": {"Si": [2.5, 2.63, 2.68, 2.73, 2.76, 2.8, 2.81, 2.87, 3.01, 3.04], "Ti": [3.0, 3.09, 3.2]}, "next_atom_beyond_those_A": 3.62, "Voronoi_volume_A3": 15.6, "from_the_nearest_Ti_site_A": 0.32, "Bader_charge_e": 0.24}, "emptiest_Ti_site_before_it_was_emptied": {"height_A": 1.81, "neighbours_A": {"Si": [2.49, 2.51, 2.57, 2.64, 2.7, 2.71, 2.73, 2.81, 2.83, 2.84]}, "next_atom_beyond_those_A": 3.13, "Voronoi_volume_A3": 14.3}, "nearest_atom_to_that_site_now_A": 2.11, "Zn_to_that_A": 4.77, "over_the_lowest_form_eV": {"r²SCAN": 0.0}}, {"form": "B", "Zn": {"height_A": 1.51, "neighbours_A": {"Si": [2.48, 2.6, 2.68, 2.68, 2.7, 2.7, 2.76, 2.8, 2.99], "Ti": [2.95, 3.06, 3.12]}, "next_atom_beyond_those_A": 3.2, "Voronoi_volume_A3": 14.9, "from_the_nearest_Ti_site_A": 0.19, "Bader_charge_e": 0.22}, "emptiest_Ti_site_before_it_was_emptied": {"height_A": 1.81, "neighbours_A": {"Si": [2.49, 2.51, 2.57, 2.64, 2.7, 2.71, 2.73, 2.81, 2.83, 2.84]}, "next_atom_beyond_those_A": 3.13, "Voronoi_volume_A3": 14.3}, "nearest_atom_to_that_site_now_A": 2.14, "Zn_to_that_A": 4.58, "over_the_lowest_form_eV": {"r²SCAN": 0.05}}, {"form": "C", "Zn": {"height_A": 4.22, "neighbours_A": {"Si": [2.6, 2.6, 2.61, 2.61, 2.78, 2.82, 2.85, 2.86, 3.02, 3.2], "Ti": [3.11, 3.12, 3.17, 3.23]}, "next_atom_beyond_those_A": 4.07, "Voronoi_volume_A3": 15.5, "from_the_nearest_Ti_site_A": 0.08, "Bader_charge_e": 0.25}, "emptiest_Ti_site_before_it_was_emptied": {"height_A": 1.81, "neighbours_A": {"Si": [2.49, 2.51, 2.57, 2.64, 2.7, 2.71, 2.73, 2.81, 2.83, 2.84]}, "next_atom_beyond_those_A": 3.13, "Voronoi_volume_A3": 14.3}, "nearest_atom_to_that_site_now_A": 2.14, "Zn_to_that_A": 4.81, "over_the_lowest_form_eV": {"r²SCAN": 0.34}}, {"form": "D", "Zn": {"height_A": 1.15, "neighbours_A": {"Si": [2.52, 2.55, 2.59, 2.67, 2.7, 2.73, 2.77, 2.84, 2.85], "Ti": [2.95, 3.0, 3.11]}, "next_atom_beyond_those_A": 3.32, "Voronoi_volume_A3": 14.7, "from_the_nearest_Ti_site_A": 0.36, "Bader_charge_e": 0.21}, "emptiest_Ti_site_before_it_was_emptied": {"height_A": 1.81, "neighbours_A": {"Si": [2.49, 2.51, 2.57, 2.64, 2.7, 2.71, 2.73, 2.81, 2.83, 2.84]}, "next_atom_beyond_those_A": 3.13, "Voronoi_volume_A3": 14.3}, "nearest_atom_to_that_site_now_A": 2.24, "Zn_to_that_A": 3.84, "over_the_lowest_form_eV": {"r²SCAN": 0.37}}, {"form": "E", "Zn": {"height_A": 0.41, "neighbours_A": {"Si": [2.51, 2.55, 2.63, 2.8, 2.86, 2.97, 2.99], "Ti": [2.74, 2.75, 2.77, 2.82]}, "next_atom_beyond_those_A": 3.43, "Voronoi_volume_A3": 15.9, "from_the_nearest_Ti_site_A": 2.17, "Bader_charge_e": -0.0}, "antisites": ["Si on Ti, 4.9 Å from the empty site", "Zn on Si, 2.5 Å from the empty site"], "element_of_the_empty_site": "Ti", "emptiest_Ti_site_before_it_was_emptied": {"height_A": 0.96, "neighbours_A": {"Si": [2.52, 2.57, 2.57, 2.59, 2.59, 2.65, 2.71, 2.74, 2.77]}, "next_atom_beyond_those_A": 3.11, "Voronoi_volume_A3": 14.2}, "nearest_atom_to_that_site_now_A": 0.39, "Zn_to_that_A": 2.91, "host_atoms_well_off_their_sites": 1, "over_the_lowest_form_eV": {"r²SCAN": 0.58}}, {"form": "F", "Zn": {"height_A": 1.24, "neighbours_A": {"Si": [2.47, 2.58, 2.6, 2.68, 2.73, 2.74, 2.74, 2.75, 2.76], "Ti": [2.98, 3.11, 3.15, 3.16]}, "next_atom_beyond_those_A": 3.59, "Voronoi_volume_A3": 14.5, "from_the_nearest_Ti_site_A": 0.32, "Bader_charge_e": 0.16}, "emptiest_Ti_site_before_it_was_emptied": {"height_A": 1.34, "neighbours_A": {"Si": [2.5, 2.54, 2.55, 2.56, 2.6, 2.63, 2.69, 2.72, 2.78], "Ti": [3.11, 3.13, 3.16, 3.18, 3.25]}, "next_atom_beyond_those_A": 4.08, "Voronoi_volume_A3": 14.0}, "nearest_atom_to_that_site_now_A": 2.35, "Zn_to_that_A": 4.94, "over_the_lowest_form_eV": {"r²SCAN": 0.69}}, {"form": "G", "Zn": {"height_A": 1.3, "neighbours_A": {"Si": [2.44, 2.54, 2.55, 2.59, 2.68, 2.7, 2.72, 2.77, 2.86], "Ti": [2.91, 3.14, 3.17]}, "next_atom_beyond_those_A": 3.6, "Voronoi_volume_A3": 14.4, "from_the_nearest_Ti_site_A": 0.4, "Bader_charge_e": 0.13}, "emptiest_Ti_site_before_it_was_emptied": {"height_A": 1.34, "neighbours_A": {"Si": [2.5, 2.54, 2.55, 2.56, 2.6, 2.63, 2.69, 2.72, 2.78], "Ti": [3.11, 3.13, 3.16, 3.18, 3.25]}, "next_atom_beyond_those_A": 4.08, "Voronoi_volume_A3": 14.0}, "nearest_atom_to_that_site_now_A": 2.33, "Zn_to_that_A": 3.26, "over_the_lowest_form_eV": {"r²SCAN": 0.87}}, {"form": "H", "Zn": {"height_A": 2.27, "neighbours_A": {"Si": [2.49, 2.49, 2.62, 2.64, 2.64, 2.67, 2.68, 3.07, 3.1], "Ti": [2.85, 2.96]}, "next_atom_beyond_those_A": 3.13, "Voronoi_volume_A3": 14.7, "from_the_nearest_Ti_site_A": 0.5, "Bader_charge_e": 0.2}, "emptiest_Ti_site_before_it_was_emptied": {"height_A": 4.19, "neighbours_A": {"Si": [2.54, 2.54, 2.55, 2.55, 2.71, 2.74, 2.74, 2.75, 2.77, 2.9], "Ti": [3.18, 3.18, 3.18, 3.19]}, "next_atom_beyond_those_A": 3.99, "Voronoi_volume_A3": 14.1}, "nearest_atom_to_that_site_now_A": 2.41, "Zn_to_that_A": 4.51, "over_the_lowest_form_eV": {"r²SCAN": 0.92}}, {"form": "I", "Zn": {"height_A": 4.2, "neighbours_A": {"Si": [2.58, 2.6, 2.61, 2.63, 2.77, 2.81, 2.86, 2.88, 2.98, 3.03], "Ti": [3.13, 3.14, 3.17]}, "next_atom_beyond_those_A": 3.93, "Voronoi_volume_A3": 15.6, "from_the_nearest_Ti_site_A": 0.03, "Bader_charge_e": 0.24}, "emptiest_Ti_site_before_it_was_emptied": {"height_A": 3.57, "neighbours_A": {"Si": [2.54, 2.55, 2.55, 2.57, 2.62, 2.68, 2.73, 2.76, 2.77, 2.79], "Ti": [3.19, 3.19, 3.22, 3.27]}, "next_atom_beyond_those_A": 4.13, "Voronoi_volume_A3": 13.9}, "nearest_atom_to_that_site_now_A": 2.32, "Zn_to_that_A": 3.22, "over_the_lowest_form_eV": {"r²SCAN": 1.07}}], "main_hops": [{"hop": 1, "between_forms": ["F", "E"], "atoms_that_move_A": [["Ti", 2.87], ["Si", 2.52], ["Zn", 2.27]], "Zn_at_the_top": {"height_A": 1.18, "neighbours_A": {"Si": [2.39, 2.49, 2.58, 2.59, 2.67, 2.74, 2.81, 2.83], "Ti": [2.69, 2.95]}, "next_atom_beyond_those_A": 3.13, "Voronoi_volume_A3": 14.2, "Bader_charge_e": 0.06}, "top_over_its_two_ends_eV": {"r²SCAN": [2.18, 2.29]}, "top_over_the_lowest_form_eV": {"r²SCAN": 2.87}}, {"hop": 2, "between_forms": ["C", "H"], "atoms_that_move_A": [["Zn", 4.57]], "Zn_at_the_top": {"height_A": 2.91, "neighbours_A": {"Si": [2.15, 2.17, 2.21, 2.42], "Ti": [2.57, 2.7]}, "next_atom_beyond_those_A": 3.09, "Voronoi_volume_A3": 14.6, "Bader_charge_e": -0.58}, "top_over_its_two_ends_eV": {"r²SCAN": [3.03, 2.45]}, "top_over_the_lowest_form_eV": {"r²SCAN": 3.37}}, {"hop": 3, "between_forms": ["F", "one that isn't listed"], "atoms_that_move_A": [["Ti", 3.22]], "Ti_at_the_top": {"height_A": 1.56, "neighbours_A": {"Si": [2.45, 2.47, 2.48, 2.48, 2.69]}, "next_atom_beyond_those_A": 3.05, "Voronoi_volume_A3": 17.6, "Bader_charge_e": 1.24}, "top_over_the_lowest_form_eV": {"r²SCAN": 3.76}}, {"hop": 4, "between_forms": ["G", "D"], "atoms_that_move_A": [["Ti", 3.25]], "Ti_at_the_top": {"height_A": 1.58, "neighbours_A": {"Si": [2.41, 2.43, 2.46, 2.55, 2.78, 2.85]}, "next_atom_beyond_those_A": 3.08, "Voronoi_volume_A3": 17.5, "Bader_charge_e": 1.23}, "top_over_its_two_ends_eV": {"r²SCAN": [2.91, 3.41]}, "top_over_the_lowest_form_eV": {"r²SCAN": 3.79}}, {"hop": 5, "between_forms": ["one that isn't listed", "one that isn't listed"], "atoms_that_move_A": [["Ti", 3.3]], "Ti_at_the_top": {"height_A": 2.89, "neighbours_A": {"Si": [2.41, 2.42, 2.45, 2.45]}, "next_atom_beyond_those_A": 2.85, "Voronoi_volume_A3": 17.6, "Bader_charge_e": 1.2}, "top_over_the_lowest_form_eV": {"r²SCAN": 4.54}}, {"hop": 6, "between_forms": ["I", "C"], "atoms_that_move_A": [["Ti", 3.29]], "Ti_at_the_top": {"height_A": 2.64, "neighbours_A": {"Si": [2.38, 2.41, 2.43, 2.45]}, "next_atom_beyond_those_A": 2.95, "Voronoi_volume_A3": 17.7, "Bader_charge_e": 1.21}, "top_over_its_two_ends_eV": {"r²SCAN": [3.48, 4.21]}, "top_over_the_lowest_form_eV": {"r²SCAN": 4.56}}], "lowest_route_along_[10-1]": {"hops_in_a_repeat": 12, "repeat_A": {"[10-1]": 4.88, "normal to [10-1]": 0.0}, "highest_hop": 4, "migration_barrier_eV": {"r²SCAN": 3.79, "PBEsol": 3.77, "RPBE": 3.51}}, "lowest_route_along_the_normal_to_[10-1]": {"hops_in_a_repeat": 24, "repeat_A": {"[10-1]": 3.51, "normal to [10-1]": 7.48}, "highest_hop": 6, "migration_barrier_eV": {"r²SCAN": 4.56, "PBEsol": 4.64, "RPBE": 4.26}}}], "result": {"in the perfect crystal": {"migration_barrier_eV": {"r²SCAN": 3.84, "PBEsol": 3.86, "RPBE": 3.57}}, "along [10-1]": {"migration_barrier_eV": {"r²SCAN": 3.79, "PBEsol": 3.77, "RPBE": 3.51}}, "along the normal to [10-1]": {"migration_barrier_eV": {"r²SCAN": 4.56, "PBEsol": 4.64, "RPBE": 4.26}}, "segregation_energy_eV_negative_if_bound": {"r²SCAN": -1.57, "PBEsol": -1.54, "RPBE": -1.49}, "easiest_top_over_the_lowest_state_in_the_perfect_crystal_eV": {"r²SCAN": 2.22, "PBEsol": 2.22, "RPBE": 2.02}, "easiest_direction_less_the_perfect_crystal_eV": {"r²SCAN": -0.05, "PBEsol": -0.09, "RPBE": -0.06}, "agreement": "In PBEsol and RPBE the migration barrier is lower along the boundary. In r²SCAN the difference is within 0.05 eV of zero. They span 0.04 eV, or 44% of the largest.", "with_the_segregation_energy_counted": {"about": "That difference plus the segregation energy is the change in the activation energy of the flux that this defect carries, while it's dilute and in equilibrium with the perfect crystal. A strongly bound one soon fills its sites, and then gains less. Another defect may carry more.", "easiest_direction_less_the_perfect_crystal_eV": {"r²SCAN": -1.62, "PBEsol": -1.63, "RPBE": -1.55}, "agreement": "The methods agree on the sign. In r²SCAN, PBEsol and RPBE that flux has a lower activation energy along the boundary. They span 0.08 eV, or 5% of the largest."}, "log10_rates": {"about": "The common logarithm of (kT/h) exp(−E/kT), per second, with that migration barrier as E. The prefactor is assumed, and entropies and correlation are left out, so it may be off by a few powers of ten. It's for a defect that is already there.", "at_100_C": {"easiest direction": {"r²SCAN": -38.3, "PBEsol": -38.0, "RPBE": -34.5, "spread": 3.8}, "perfect crystal": {"r²SCAN": -39.0, "PBEsol": -39.2, "RPBE": -35.3, "spread": 3.9}}, "at_400_C": {"easiest direction": {"r²SCAN": -15.2, "PBEsol": -15.1, "RPBE": -13.1, "spread": 2.1}, "perfect crystal": {"r²SCAN": -15.6, "PBEsol": -15.8, "RPBE": -13.6, "spread": 2.2}}}}, "structures": {"of": "Zn in place of Ti, with one Ti vacancy, at the boundary, relaxed in r²SCAN", "cell_A": [[6.2638, 7.4844, 0.0], [-3.5063, 7.4844, 0.0], [0.0, 0.0, 27.4326]], "boundary_at_z_A": 13.72, "symbols": "Si Si Si Si Si Si Si Si Si Si Si Si Si Si Si Si Ti Ti Ti Ti Ti Ti Ti Ti Si Si Si Si Si Si Si Si Si Si Si Si Si Si Si Si Si Si Si Si Si Si Si Si Si Si Si Si Si Si Si Si Si Si Si Si Si Si Si Si Si Si Si Si Si Si Si Si Si Si Si Si Si Si Si Si Si Si Si Si Si Si Si Si Si Si Si Si Si Si Si Si Si Si Si Si Si Si Si Si Ti Ti Ti Ti Ti Ti Ti Ti Ti Ti Ti Ti Ti Ti Ti Ti Ti Ti Ti Ti Ti Ti Ti Ti Ti Ti Ti Ti Ti Ti Ti Ti Ti Ti Ti Ti Ti Ti Zn", "lowest_form_A": [[5.22, 5.35, 0.4], [2.6, 0.58, 0.45], [0.2, 0.77, 0.92], [3.83, 3.39, 1.12], [1.33, 4.38, 25.55], [2.51, 1.89, 25.68], [2.54, 6.44, 25.9], [4.92, 1.69, 26.01], [6.6, 12.84, 0.4], [3.98, 8.06, 0.45], [1.58, 8.26, 0.92], [5.21, 10.88, 1.12], [2.71, 11.86, 25.55], [3.89, 9.37, 25.68], [3.92, 13.92, 25.9], [6.3, 9.17, 26.01], [1.4, 2.96, 0.41], [2.74, 5.87, 0.96], [4.99, 6.91, 25.63], [3.79, 4.06, 26.09], [2.78, 10.45, 0.41], [4.12, 13.36, 0.96], [6.37, 14.4, 25.63], [5.17, 11.55, 26.09], [2.58, 1.95, 2.66], [1.45, 4.5, 2.73], [3.88, 4.83, 3.23], [2.68, 7.37, 3.3], [1.41, 5.99, 4.96], [3.77, 1.04, 5.02], [1.32, 1.37, 5.5], [5.03, 3.9, 5.57], [3.76, 2.51, 7.23], [2.58, 5.06, 7.32], [5.01, 5.38, 7.79], [2.48, 0.44, 7.87], [2.58, 6.53, 9.52], [4.89, 1.55, 9.61], [2.49, 1.9, 10.01], [1.31, 4.44, 10.13], [4.9, 3.23, 11.8], [3.73, 5.65, 11.98], [4.05, 1.0, 12.25], [1.33, 5.88, 12.32], [1.04, 1.98, 14.03], [3.66, 6.92, 14.17], [6.06, 6.69, 14.7], [2.43, 4.05, 14.84], [3.69, 5.53, 16.37], [4.84, 2.99, 16.42], [2.4, 2.65, 16.93], [3.59, 0.12, 17.02], [4.86, 1.5, 18.68], [2.5, 6.46, 18.72], [4.95, 6.12, 19.22], [1.23, 3.59, 19.28], [2.51, 4.99, 20.93], [3.68, 2.45, 21.01], [1.24, 2.11, 21.51], [3.77, 7.07, 21.58], [3.66, 0.98, 23.25], [1.36, 5.95, 23.27], [3.81, 5.59, 23.77], [4.94, 3.07, 23.84], [3.95, 9.43, 2.66], [2.82, 11.98, 2.73], [5.26, 12.31, 3.23], [4.06, 14.85, 3.29], [2.79, 13.48, 4.95], [5.14, 8.52, 5.01], [2.69, 8.85, 5.51], [6.41, 11.38, 5.56], [5.12, 9.99, 7.21], [3.96, 12.51, 7.28], [6.4, 12.87, 7.8], [3.85, 7.91, 7.88], [3.96, 13.94, 9.39], [6.18, 9.07, 9.46], [3.82, 9.35, 10.17], [2.69, 11.93, 10.13], [6.26, 10.67, 11.84], [5.14, 13.1, 12.01], [4.7, 8.41, 12.26], [2.69, 13.29, 12.32], [2.4, 9.52, 13.98], [5.04, 14.41, 14.2], [7.45, 14.17, 14.66], [3.81, 11.55, 14.86], [5.07, 13.02, 16.36], [6.21, 10.47, 16.43], [3.77, 10.13, 16.94], [4.96, 7.6, 17.02], [6.23, 8.98, 18.68], [3.88, 13.94, 18.72], [6.33, 13.6, 19.22], [2.61, 11.07, 19.28], [3.89, 12.47, 20.93], [5.06, 9.94, 21.01], [2.62, 9.59, 21.51], [5.15, 14.55, 21.58], [5.04, 8.46, 23.25], [2.73, 13.43, 23.27], [5.19, 13.07, 23.77], [6.32, 10.56, 23.84], [5.13, 6.97, 2.62], [5.03, 2.37, 3.24], [2.59, 3.52, 5.0], [3.85, 6.38, 5.54], [0.04, 0.02, 7.25], [1.31, 2.9, 7.84], [3.75, 4.05, 9.54], [5.05, 6.91, 10.16], [2.45, 3.38, 12.38], [4.86, 4.53, 14.12], [3.54, 1.62, 14.7], [1.14, 0.51, 16.35], [1.25, 5.12, 16.95], [3.67, 3.97, 18.69], [2.42, 1.11, 19.26], [6.22, 7.46, 20.98], [4.95, 4.59, 21.55], [2.51, 3.46, 23.24], [1.23, 0.6, 23.86], [6.51, 14.46, 2.62], [6.4, 9.86, 3.24], [3.97, 11.0, 4.99], [5.23, 13.86, 5.53], [1.42, 7.52, 7.26], [2.68, 10.38, 7.87], [5.12, 11.52, 9.55], [6.38, 14.4, 10.16], [3.85, 10.95, 12.39], [6.24, 12.0, 14.13], [4.89, 9.12, 14.7], [2.51, 8.0, 16.32], [2.62, 12.6, 16.96], [5.05, 11.45, 18.7], [3.79, 8.59, 19.26], [7.6, 14.95, 20.98], [6.33, 12.08, 21.55], [3.88, 10.94, 23.24], [2.61, 8.09, 23.86], [1.14, 0.56, 11.62]], "top_of_the_easiest_route_A": [[5.22, 5.35, 0.4], [2.6, 0.58, 0.45], [0.2, 0.77, 0.92], [3.83, 3.39, 1.12], [1.33, 4.38, 25.55], [2.51, 1.89, 25.68], [2.54, 6.44, 25.9], [4.92, 1.69, 26.01], [6.6, 12.84, 0.4], [3.98, 8.06, 0.45], [1.58, 8.26, 0.92], [5.21, 10.88, 1.12], [2.71, 11.86, 25.55], [3.89, 9.37, 25.68], [3.92, 13.92, 25.9], [6.3, 9.17, 26.01], [1.4, 2.96, 0.41], [2.74, 5.87, 0.96], [4.99, 6.91, 25.63], [3.79, 4.06, 26.09], [2.78, 10.45, 0.41], [4.12, 13.36, 0.96], [6.37, 14.4, 25.63], [5.17, 11.55, 26.09], [2.6, 1.95, 2.67], [1.47, 4.51, 2.73], [3.91, 4.84, 3.22], [2.71, 7.38, 3.28], [1.47, 6.01, 4.95], [3.82, 1.05, 4.99], [1.37, 1.38, 5.47], [5.09, 3.93, 5.55], [3.85, 2.52, 7.2], [2.67, 5.07, 7.28], [5.11, 5.43, 7.78], [2.56, 0.42, 7.8], [2.69, 6.56, 9.5], [5.07, 1.6, 9.6], [2.63, 1.86, 9.78], [1.4, 4.46, 10.01], [4.79, 3.12, 11.79], [3.74, 5.47, 11.9], [4.12, 0.82, 12.47], [1.36, 5.86, 12.29], [0.74, 1.86, 14.24], [3.49, 6.82, 14.12], [5.89, 6.68, 14.69], [2.34, 4.1, 14.78], [3.57, 5.48, 16.43], [4.77, 2.98, 16.58], [2.23, 2.64, 17.05], [3.5, -0.01, 17.15], [4.77, 1.49, 18.69], [2.43, 6.42, 18.75], [4.88, 6.09, 19.25], [1.15, 3.55, 19.33], [2.46, 4.97, 20.95], [3.62, 2.42, 21.03], [1.19, 2.08, 21.54], [3.73, 7.05, 21.6], [3.64, 0.97, 23.26], [1.33, 5.93, 23.29], [3.78, 5.58, 23.78], [4.92, 3.06, 23.84], [3.98, 9.44, 2.66], [2.84, 11.99, 2.73], [5.28, 12.32, 3.21], [4.08, 14.86, 3.27], [2.84, 13.5, 4.95], [5.19, 8.54, 5.0], [2.75, 8.88, 5.49], [6.46, 11.4, 5.53], [5.21, 10.02, 7.21], [4.04, 12.57, 7.28], [6.49, 12.91, 7.75], [3.94, 7.94, 7.86], [4.03, 14.0, 9.44], [6.43, 9.16, 9.63], [4.0, 9.47, 10.06], [2.76, 11.97, 10.16], [6.27, 10.87, 11.7], [5.09, 13.17, 11.91], [5.52, 8.61, 12.34], [2.66, 13.34, 12.36], [2.28, 9.49, 13.95], [4.86, 14.6, 13.99], [7.38, 14.02, 14.76], [3.73, 11.51, 14.84], [5.0, 13.0, 16.31], [6.09, 10.42, 16.44], [3.67, 10.13, 16.95], [4.84, 7.57, 17.05], [6.15, 8.96, 18.69], [3.8, 13.9, 18.73], [6.26, 13.56, 19.27], [2.55, 11.06, 19.3], [3.84, 12.46, 20.95], [5.0, 9.91, 21.02], [2.57, 9.57, 21.53], [5.11, 14.53, 21.6], [5.02, 8.45, 23.25], [2.71, 13.42, 23.28], [5.16, 13.06, 23.79], [6.3, 10.55, 23.85], [5.15, 6.98, 2.62], [5.05, 2.38, 3.22], [2.64, 3.53, 4.99], [3.91, 6.41, 5.53], [0.11, 0.07, 7.24], [1.39, 2.92, 7.76], [3.84, 4.05, 9.5], [5.11, 6.95, 10.19], [1.95, 1.79, 12.14], [4.78, 4.43, 14.13], [1.04, 0.44, 16.4], [1.14, 5.06, 16.99], [3.6, 3.94, 18.73], [2.34, 1.07, 19.28], [6.17, 7.44, 20.99], [4.9, 4.57, 21.56], [2.48, 3.45, 23.25], [1.2, 0.59, 23.88], [6.53, 14.46, 2.62], [6.43, 9.87, 3.22], [4.02, 11.02, 4.98], [5.29, 13.88, 5.5], [1.51, 7.54, 7.24], [2.77, 10.42, 7.82], [5.21, 11.6, 9.48], [6.51, 14.44, 10.12], [2.95, 8.06, 11.82], [3.84, 10.94, 12.37], [6.19, 11.94, 14.09], [4.64, 9.02, 14.76], [2.4, 7.98, 16.39], [2.54, 12.6, 16.92], [4.99, 11.43, 18.71], [3.71, 8.57, 19.27], [7.55, 14.92, 21.0], [6.28, 12.06, 21.57], [3.86, 10.93, 23.25], [2.58, 8.08, 23.87], [3.47, 1.62, 14.97]]}, "notes_on_the_results": {"doubts": ["For Zn in place of Ti, with one Ti vacancy, at the boundary: in this narrow cell it can travel through its periodic image, by a closed row of displaced atoms or by leaving a part of itself behind, which is no lone defect's route. Such forms, and the hops whose proposed paths do so, were set aside. ", "For Zn in place of Ti, with one Ti vacancy, at the boundary: its route along [10-1] passes a form with an atom on another element's site, and such routes weren't sought systematically.", "For Zn in place of Ti, with one Ti vacancy, at the boundary: its route along the normal to [10-1] passes a form with an atom on another element's site, and such routes weren't sought systematically."]}, "run_times": ["search for forms and paths on the learned potential PET-MAD, 2 runs (143 atoms): 2,439 to 6,756 s each on 16 vCPUs (AMD EPYC).", "r²SCAN relaxations of forms, paths and saddles in the DFT code, 28 runs (143 atoms): 11 to 267 s each on one H100.", "force constants on the learned potential PET-MAD, from which DFT's optimiser starts, 15 runs (143 atoms): 35 to 349 s each on 8 vCPUs (AMD EPYC, Intel Xeon).", "search for forms and paths on the learned potential PET-MAD, 27 runs (95 to 143 atoms): 2 to 3,094 s each on 8 vCPUs (AMD EPYC, Intel Xeon).", "r²SCAN single point, with a search for lower electronic states, in the DFT code, 17 runs (143 to 384 atoms): 28 to 75 s each on one H100.", "PBEsol stresses of the perfect crystal, for its lattice, in the DFT code (6 atoms): 76 s on 16 vCPUs (AMD EPYC).", "PBEsol single point, with a search for lower electronic states, in the DFT code, 6 runs (143 atoms): 17 to 26 s each on one H100.", "RPBE stresses of the perfect crystal, for its lattice, in the DFT code (6 atoms): 59 s on 16 vCPUs (AMD EPYC).", "RPBE single point, with a search for lower electronic states, in the DFT code, 6 runs (143 atoms): 18 to 29 s each on one H100.", "r²SCAN single point, with a search for lower electronic states, in the DFT code (144 atoms): 28 s on one H200.", "PBEsol single point, with a search for lower electronic states, in the DFT code (144 atoms): 19 s on one H200.", "RPBE single point, with a search for lower electronic states, in the DFT code (144 atoms): 22 s on one H200.", "r²SCAN relaxations of forms, paths and saddles in the DFT code, 9 runs (95 atoms): 126 to 1,140 s each on 8 vCPUs (AMD EPYC 9755).", "r²SCAN single point, with a search for lower electronic states, in the DFT code, 8 runs (95 to 96 atoms): 278 to 524 s each on 8 vCPUs (AMD EPYC, AMD EPYC 9755).", "PBEsol single point, with a search for lower electronic states, in the DFT code, 3 runs (95 to 96 atoms): 115 to 194 s each on 8 vCPUs (AMD EPYC, AMD EPYC 9755).", "RPBE single point, with a search for lower electronic states, in the DFT code, 3 runs (95 to 96 atoms): 99 to 191 s each on 8 vCPUs (AMD EPYC, AMD EPYC 9755).", "r²SCAN relaxation (95 atoms): 75 s on 8 vCPUs (AMD EPYC 9755).", "r²SCAN relaxation (383 atoms): 18 s on one H100."]}